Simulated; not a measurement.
{"material": "amorphous Al₇₆Ba₁₂Sr₁₂ oxynitride with 31% N", "nominal_atomic_percent": {"Al": 34.63, "Ba": 5.47, "N": 16.88, "O": 37.56, "Sr": 5.47}, "how_its_cells_were_made": "The learned potential PET-MAD-S 1.6 cooled 6 melts of about 101 atoms (starting temperature 3400 to 4000 K) at 75 to 89 K/ps, with its pressure corrected to DFT's, to 45% of their starting temperature, and then to 300 K in a few ps. VASP, in r²SCAN+rVV10 without spin, then relaxed each glass's atoms and volume at 0 K. Springs kept the hot anions from pairing. So fast a quench leaves more disorder than a real glass has, and the composition may really crystallise or unmix.", "cell": "Number 2 of 6. One cell's values scatter about the glass's.", "atoms_in_the_cell": {"Al": 35, "Ba": 6, "N": 17, "O": 38, "Sr": 5}, "structure": {"method": "A learned potential's quench, last relaxed in r²SCAN+rVV10 by our DFT code.", "cubic_cell_side_angstrom": 11.228, "positions_angstrom": {"Al": [[4.36, 8.38, 3.93], [1.67, 10.53, 8.84], [3.07, 3.88, 1.61], [3.3, 1.23, 2.92], [1.05, 5.12, 3.2], [5.48, 5.46, 7.84], [3.55, 1.21, 10.86], [7.22, 0.85, 6.4], [6.01, 10.92, 3.61], [9.17, 2.39, 7.24], [7.1, 3.83, 9.05], [2.19, 8.7, 6.51], [7.47, 7.43, 8.68], [0.35, 8.97, 11.15], [7.1, 3.91, 5.84], [2.08, 3.09, 4.68], [3.23, 5.97, 5.37], [9.42, 2.68, 9.8], [5.28, 5.41, 3.19], [9.08, 5.89, 7.11], [8.24, 8.33, 10.93], [3.33, 4.06, 9.81], [0.82, 1.9, 9.01], [10.52, 4.11, 5.13], [7.12, 10.49, 0.74], [9.41, 5.48, 10.22], [2.21, 9.64, 4.26], [6.97, 8.07, 2.51], [6.7, 0.82, 9.28], [0.43, 7.14, 5.27], [8.44, 0.79, 3.38], [2.32, 7.14, 2.43], [5.21, 2.58, 4.71], [2.31, 10.33, 1.76], [1.25, 5.97, 0.12]], "Ba": [[6.46, 2.59, 1.26], [4.99, 6.57, 11.13], [11.11, 1.78, 1.79], [8.49, 9.02, 5.25], [8.7, 5.16, 2.3], [9.58, 10.63, 8.97]], "N": [[4.99, 1.19, 3.49], [0.7, 9.06, 5.32], [6.15, 4.2, 4.25], [2.9, 8.88, 2.66], [2.03, 5.4, 1.72], [8.37, 3.99, 10.54], [6.25, 2.33, 6.23], [2.47, 5.61, 10.06], [7.95, 2.12, 8.68], [3.9, 6.59, 3.77], [2.31, 2.75, 2.86], [5.19, 4.17, 9.2], [6.01, 9.1, 3.73], [10.42, 5.86, 5.8], [3.56, 9.18, 5.4], [7.33, 4.95, 7.44], [6.89, 8.77, 0.81]], "O": [[1.94, 6.93, 6.32], [0.77, 10.32, 1.01], [6.46, 11.14, 7.73], [9.9, 11.09, 3.52], [5.75, 7.11, 8.53], [0.71, 0.47, 7.9], [8.62, 7.79, 3.09], [8.96, 3.45, 5.81], [10.8, 4.24, 3.38], [7.59, 0.31, 10.72], [7.2, 0.07, 2.25], [2.28, 0.61, 9.85], [0.49, 2.79, 5.44], [4.24, 5.48, 6.65], [1.25, 7.69, 0.73], [9.83, 8.85, 0.17], [3.39, 0.4, 1.22], [8.66, 2.33, 2.65], [7.71, 9.02, 9.37], [10.73, 5.59, 0.12], [0.81, 6.9, 3.52], [8.08, 6.7, 10.26], [10.54, 2.87, 8.25], [3.53, 2.56, 5.44], [2.18, 3.05, 8.74], [7.35, 0.17, 4.74], [3.29, 2.93, 0.05], [1.97, 4.85, 4.75], [2.01, 0.0, 3.44], [4.72, 4.45, 1.78], [2.75, 9.5, 7.97], [8.37, 7.52, 7.2], [10.81, 1.73, 10.4], [0.54, 9.41, 9.51], [5.09, 1.08, 10.0], [6.37, 6.44, 2.25], [9.06, 0.74, 6.6], [9.99, 5.69, 8.6]], "Sr": [[10.61, 8.93, 2.62], [1.04, 5.16, 7.97], [0.05, 0.41, 5.52], [5.07, 9.19, 7.43], [4.2, 2.03, 7.64]]}}, "density": {"method": "The volume that VASP's r²SCAN+rVV10 gave after the learned potential's quench.", "known_error": "It was 4% from the measured density (root mean square) in 45 oxide glasses and dense films.", "g_per_cm3": 3.58}, "thermal_conductivity": {"method": "Calculated by the harmonic theory of Allen and Feldman, in r²SCAN+rVV10 without spin, by our plane-wave PAW DFT code. That relaxed the cell's atoms again at its volume, to 0.003 eV/Å, and found its force constants by perturbation theory, at 500 eV and Γ. They were interpolated to 4×4×4 wavevectors, with the long-ranged forces of the Born charges. A mode's diffusivity sums its couplings to the others by the heat flux, and we gave that sum's delta function a Gaussian's standard deviation of 1.3 meV, which is four spacings of the lower half of the modes. The modes have Bose–Einstein statistics, and the structure is frozen at every temperature. Anharmonicity, the long free paths of sound waves, any electrons' heat and a film's interfaces are left out.", "known_error": "It usually reads low, and it failed its check on films. For about 55 bulk oxide glasses at room temperature, it gave a median 0.8 of the measured value, and 0.65 to 1.1 for eight in ten. About a quarter of those were measured as diffusivities, which we multiplied by our own heat capacities. For 19 oxide and nitride films the median was 0.8 too, but that range was 0.5 to 1.6, and it predicted the changes between one laboratory's films no better than assuming none. In–Zn and In–Ga–Zn oxides read 0.45 to 0.75, and no oxide of Hf or Zr could be checked. Other temperatures are nearly unchecked, and the cold values can be much lower still, as Si₃N₄'s was at 100 K.", "at_300_k_w_per_m_k": 0.852, "along_x_y_and_z_at_300_k_w_per_m_k": [0.861, 0.867, 0.828], "by_temperature_w_per_m_k": {"100 K": 0.374, "150 K": 0.554, "200 K": 0.687, "250 K": 0.782, "300 K": 0.852, "400 K": 0.941, "500 K": 0.992, "600 K": 1.02}}, "dielectric_response": {"method": "Perturbation theory in r²SCAN+rVV10 by our DFT code, on a shifted 2×2×2 mesh, with the ions' part from the harmonic modes at Γ. One soft mode can dominate that part in a cell.", "known_error": "These weren't themselves checked against measurements. In 356 oxide cells both constants were a median 2% above those of a method in VASP, whose static constant erred by about 25% against measured oxides. That one was 1.6 to 1.8 times too high for five of nine films with much La or Zr, and only 0.4 to 0.6 of the four highest measured constants, those of Nb₂O₅, SrTa₂O₆, LaLuO₃ and a bismuth borate.", "electronic_dielectric_constant": 3.29, "static_dielectric_constant": 9.6, "mean_born_charges_e": {"Al": 2.46, "Ba": 2.66, "N": -2.25, "O": -2.0, "Sr": 2.46}}, "run_times": ["r²SCAN+rVV10 relaxation, perturbation theory with a field and Allen–Feldman sums in our DFT code (101 atoms): 490 s on 16 vCPUs (AMD EPYC)."]}